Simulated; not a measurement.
{"material": "amorphous SiO₂/largely crystalline HfO₂ with an oxide layer of 50% B and 50% Y", "family": "dipole layers between amorphous silica and largely crystalline hafnia", "design": {"dopant": "B", "codopant": "Y", "share": 50}, "added_cations_1e14_per_cm2": {"B": 3.63, "Y": 3.63}, "method": "Learned potentials made this structure. NEP89 quenched the two films, and PET-MAD relaxed them, and then, with every mass set to 25 u, melted the middle of the stack at 5000 K, held it at 3200 K for 4.5 ps, cooled it to 1400 K in 9 ps and then to 100 K, and relaxed it. r²SCAN at 500 eV (PAW, Γ point, dipole correction) then relaxed it for up to 12 steps, towards 0.12 eV/Å. Atoms tagged 0 stayed where the potentials put them, and those tagged 2 moved as one body. The undoped stacks' and crystalline oxides' values were calculated beforehand in the DFT code, with the same PAW files. A threshold shift is the vacuum step of a blank, which is the same stack with a layer of HfO₂, less this stack's.", "check_against_measurements": "This method missed its check: for six elements, differences between mean shifts were 0.32 V off, where 0.25 was allowed and predicting no change gives 0.44. That supports a large change's direction, and not its size. The other quantities are unchecked. No measured shift was compared for B. Measured with Y alone, in other stacks: −0.14 V for 0.1 nm of its oxide, and −0.22 V for 0.7 nm (Zheng et al., IEEE Transactions on Electron Devices, 2022).", "limits": "There is no silicon channel, gate metal or fixed charge, and the layer was put at the interface by hand. The potentials have no explicit long-range electrostatics. PET-MAD's energies favour large dipoles more than r²SCAN's do, so it probably exaggerates differences between layers. The slab's free faces can set its gap. The melt's height is fixed by an assumed volume for each oxide, which the added thickness mostly repeats.", "note": "This is one small glass. Its step scatters from glass to glass by 0.6 to 1.2 V, depending on the layer, so only the mean of many is a prediction. A state's shares are as the DFT code divides it among the atoms, and another division would give other shares.", "zero_of_the_shifts": "The blank only adds HfO₂ to HfO₂, which should shift nothing, yet its vacuum step lies 0.26 ± 0.05 V from that of the stack with no layer, for an unknown cause. So the zero of these shifts is unsure by about that much, and those from the blank were mostly more negative than the measured ones. This layer's mean shift is negative from the blank and positive from the stack with no layer, so the calculation doesn't show which way it moves a threshold.", "threshold_shift_of_all_cells_V": {"mean": -0.194, "standard_error": 0.08, "cells": 128, "mean_from_the_stack_with_no_layer": 0.071}, "r2SCAN": {"vacuum_step_hafnia_less_silica_eV": -0.805, "slab_gap_eV": 4.539, "highest_filled_state_shares": {"O": 0.95, "Si": 0.0, "Hf": 0.04, "B": 0.0, "Y": 0.0}, "lowest_empty_state_shares": {"O": 0.65, "Si": 0.27, "Hf": 0.02, "B": 0.01, "Y": 0.05}, "threshold_shift_V": -0.788, "largest_force_left_eV_per_angstrom": 0.106, "dopants": {"B": {"effective_coordination_number": 2.97, "oxygen_bond_angstrom": 1.368, "share_of_its_oxygens_on_Si": 0.5, "share_of_its_oxygens_on_Hf": 0.1}, "Y": {"effective_coordination_number": 5.0, "oxygen_bond_angstrom": 2.267, "share_of_its_oxygens_on_Si": 0.18, "share_of_its_oxygens_on_Hf": 0.71}}, "Si_O_Si_bridges": 43, "oxygens_on_one_Si": 10, "O_O_bonds": 0}, "structure_from_the_learned_potentials": {"cell_angstrom": [10.5, 10.5, 29.0], "elements": "O O O Si O Si O Si O O O Si Si O Si O Si O O Si O O O Si Si O O O Si Si O Si O Si O Si O Si O Si O O Si O Si O O O O Si O O O O O O O O O O Si O Si O Si O O O O O Si O O O O O Hf O Hf Hf Hf Hf O O O O Hf O O Hf O O Hf O O Hf O O Hf O O O Hf O O O O Hf O Hf Hf O O O Hf O Hf O Hf O Hf O O Hf O O O O O O O O O O Hf Hf O Hf O Hf O O Hf O B O O B O Y Y O O O O Y O O O B O Y O B", "tags": "00010110010111000001011011011100011010101001101101001010110000110101000111112111221121212222221222112111212122122211121211122221211211212212211211111111111111111111", "positions_angstrom": [[5.747, 2.725, 7.661], [1.735, 3.892, 5.692], [0.318, 4.396, 7.838], [6.111, 3.122, 9.156], [6.294, 5.914, 7.521], [6.084, 3.828, 15.209], [1.897, 3.999, 9.958], [0.259, 4.372, 6.211], [9.318, 0.576, 5.43], [4.784, 6.115, 11.759], [5.131, 6.697, 5.425], [8.018, 8.24, 12.862], [0.853, 5.0, 9.251], [0.323, 2.498, 12.184], [8.843, 1.992, 6.09], [10.344, 5.91, 5.808], [7.461, 5.685, 8.623], [9.013, 8.357, 6.07], [1.593, 8.544, 7.794], [5.134, 7.744, 11.751], [6.5, 4.325, 5.47], [5.178, 8.432, 10.205], [7.837, 9.861, 12.7], [5.953, 2.95, 6.072], [1.391, 7.871, 9.219], [6.285, 3.777, 11.872], [3.918, 0.04, 8.657], [10.137, 5.424, 10.269], [9.334, 6.856, 10.48], [4.053, 8.87, 9.095], [9.634, 3.344, 5.601], [9.035, 6.769, 6.272], [1.346, 0.962, 8.463], [3.189, 3.295, 10.61], [5.305, 2.446, 15.7], [6.416, 5.857, 5.891], [10.38, 7.955, 9.802], [2.049, 9.017, 6.312], [6.657, 1.937, 10.104], [10.226, 0.905, 8.494], [7.768, 6.542, 9.998], [4.352, 7.884, 7.764], [3.193, 3.701, 6.42], [1.738, 6.316, 8.991], [5.012, 4.653, 12.442], [0.735, 9.336, 5.454], [2.669, 8.559, 9.966], [5.274, 4.626, 14.04], [9.304, 1.963, 7.66], [6.913, 2.287, 11.675], [8.743, 6.346, 7.845], [9.842, 10.011, 7.767], [3.644, 3.818, 12.082], [4.4, 3.028, 5.507], [6.604, 7.651, 12.42], [3.531, 5.275, 6.901], [4.581, 3.482, 9.734], [2.538, 1.777, 10.896], [7.236, 1.981, 5.755], [2.794, 10.474, 6.419], [9.833, 9.723, 6.167], [7.792, 6.409, 5.317], [0.876, 1.27, 11.241], [8.483, 2.247, 11.985], [3.943, 6.858, 6.527], [10.176, 1.089, 10.113], [7.516, 4.09, 8.94], [9.152, 7.502, 11.957], [2.828, 7.73, 5.714], [3.059, 2.506, 7.542], [2.815, 0.906, 7.772], [4.186, 8.701, 12.608], [7.074, 0.048, 17.603], [5.788, 2.786, 20.01], [7.776, 5.095, 18.715], [9.209, 0.622, 16.022], [0.441, 5.611, 23.253], [0.424, 5.381, 18.078], [7.373, 1.355, 16.023], [0.297, 1.562, 19.531], [2.192, 8.275, 22.148], [7.44, 5.612, 23.253], [2.149, 2.846, 19.943], [9.15, 7.025, 16.461], [7.442, 6.864, 21.669], [2.157, 0.339, 19.572], [9.19, 8.275, 22.151], [4.09, 2.723, 18.132], [7.439, 4.14, 21.865], [5.688, 3.024, 22.155], [0.44, 9.39, 21.865], [9.189, 4.464, 23.68], [7.442, 0.359, 23.259], [7.438, 1.613, 21.677], [6.311, 4.788, 16.481], [0.441, 0.358, 23.259], [5.695, 9.712, 23.68], [2.19, 4.461, 23.682], [2.106, 4.083, 18.272], [2.227, 8.103, 19.988], [7.443, 9.392, 21.862], [2.962, 1.025, 14.482], [7.327, 6.775, 19.586], [0.304, 2.678, 17.885], [5.685, 1.656, 23.631], [7.332, 2.604, 17.788], [2.189, 6.904, 23.62], [0.588, 6.898, 19.458], [5.69, 6.906, 23.623], [3.939, 5.611, 23.251], [3.563, 1.59, 16.269], [3.937, 4.138, 21.863], [9.188, 9.71, 23.683], [9.192, 1.654, 23.631], [2.308, 9.436, 18.165], [10.082, 3.77, 15.2], [5.728, 4.155, 18.348], [2.188, 1.651, 23.634], [5.638, 9.291, 18.401], [5.688, 4.466, 23.677], [4.015, 1.409, 19.597], [5.595, 5.578, 19.78], [4.154, 0.167, 17.76], [2.188, 3.021, 22.158], [0.44, 6.863, 21.668], [3.941, 6.864, 21.667], [2.193, 9.709, 23.678], [5.741, 0.254, 19.81], [9.193, 6.904, 23.625], [7.172, 8.018, 18.007], [2.165, 5.578, 19.813], [0.44, 1.611, 21.676], [5.622, 8.069, 20.05], [3.93, 8.125, 18.014], [9.188, 3.023, 22.157], [3.866, 6.632, 19.503], [3.937, 1.612, 21.676], [5.693, 8.275, 22.149], [9.2, 7.631, 19.92], [3.943, 0.358, 23.258], [3.945, 9.391, 21.864], [9.139, 2.645, 20.09], [7.521, 1.439, 19.446], [0.44, 4.138, 21.866], [8.773, 6.884, 15.184], [0.594, 8.382, 18.004], [9.294, 0.248, 19.122], [9.562, 2.992, 12.352], [6.178, 1.105, 12.547], [9.068, 4.737, 17.049], [0.55, 1.836, 15.776], [7.506, 3.089, 14.876], [6.621, 0.087, 14.639], [2.314, 3.115, 16.365], [1.755, 0.292, 16.793], [3.322, 0.144, 12.615], [3.86, 5.192, 18.002], [8.421, 7.968, 14.419], [8.665, 5.588, 14.689], [9.392, 4.472, 14.263], [1.252, 10.476, 12.07], [9.032, 9.176, 17.447], [9.382, 4.21, 12.934], [6.896, 0.149, 13.328]]}, "structure_after_r2SCAN": {"cell_angstrom": [10.5, 10.5, 29.0], "elements": "O O O Si O Si O Si O O O Si Si O Si O Si O O Si O O O Si Si O O O Si Si O Si O Si O Si O Si O Si O O Si O Si O O O O Si O O O O O O O O O O Si O Si O Si O O O O O Si O O O O O Hf O Hf Hf Hf Hf O O O O Hf O O Hf O O Hf O O Hf O O Hf O O O Hf O O O O Hf O Hf Hf O O O Hf O Hf O Hf O Hf O O Hf O O O O O O O O O O Hf Hf O Hf O Hf O O Hf O B O O B O Y Y O O O O Y O O O B O Y O B", "tags": "00010110010111000001011011011100011010101001101101001010110000110101000111112111221121212222221222112111212122122211121211122221211211212212211211111111111111111111", "positions_angstrom": [[5.747, 2.725, 7.661], [1.735, 3.892, 5.692], [0.318, 4.396, 7.838], [6.089, 3.142, 9.152], [6.294, 5.914, 7.521], [6.083, 4.017, 15.05], [1.84, 3.998, 9.948], [0.259, 4.372, 6.211], [9.318, 0.576, 5.43], [4.771, 6.203, 11.615], [5.131, 6.697, 5.425], [7.995, 8.337, 12.849], [0.823, 5.025, 9.248], [0.27, 2.463, 12.254], [8.843, 1.992, 6.09], [10.344, 5.91, 5.808], [7.461, 5.685, 8.623], [9.013, 8.357, 6.07], [1.593, 8.544, 7.794], [5.145, 7.816, 11.726], [6.5, 4.325, 5.47], [5.212, 8.504, 10.186], [7.759, 9.94, 12.589], [5.953, 2.95, 6.072], [1.397, 7.876, 9.222], [6.239, 3.845, 11.766], [3.918, 0.04, 8.657], [10.112, 5.468, 10.255], [9.311, 6.902, 10.477], [4.065, 8.884, 9.089], [9.634, 3.344, 5.601], [9.035, 6.769, 6.272], [1.346, 0.962, 8.463], [3.151, 3.327, 10.586], [5.326, 2.62, 15.528], [6.416, 5.857, 5.891], [10.379, 7.974, 9.78], [2.049, 9.017, 6.312], [6.628, 1.945, 10.08], [10.226, 0.905, 8.494], [7.75, 6.567, 9.983], [4.352, 7.884, 7.764], [3.193, 3.701, 6.42], [1.732, 6.323, 8.984], [4.982, 4.758, 12.328], [0.735, 9.336, 5.454], [2.686, 8.551, 9.958], [5.241, 4.812, 13.91], [9.304, 1.963, 7.66], [6.867, 2.343, 11.642], [8.743, 6.346, 7.845], [9.842, 10.011, 7.767], [3.607, 3.92, 12.022], [4.4, 3.028, 5.507], [6.584, 7.689, 12.457], [3.531, 5.275, 6.901], [4.54, 3.486, 9.696], [2.501, 1.819, 10.904], [7.236, 1.981, 5.755], [2.794, 10.474, 6.419], [9.833, 9.723, 6.167], [7.792, 6.409, 5.317], [0.849, 1.286, 11.254], [8.434, 2.283, 11.964], [3.943, 6.858, 6.527], [10.164, 1.135, 10.107], [7.516, 4.09, 8.94], [9.118, 7.607, 11.921], [2.828, 7.73, 5.714], [3.059, 2.506, 7.542], [2.815, 0.906, 7.772], [4.195, 8.77, 12.581], [7.123, 0.338, 17.449], [5.807, 3.081, 19.786], [7.729, 5.368, 18.555], [9.264, 0.881, 15.803], [0.451, 5.93, 23.039], [0.452, 5.638, 17.97], [7.431, 1.583, 15.855], [0.323, 1.852, 19.314], [2.202, 8.594, 21.934], [7.45, 5.93, 23.039], [2.147, 3.156, 19.728], [9.137, 7.039, 16.361], [7.451, 7.182, 21.455], [2.176, 0.643, 19.388], [9.2, 8.593, 21.937], [4.079, 3.035, 17.938], [7.448, 4.458, 21.651], [5.697, 3.343, 21.941], [0.449, 9.709, 21.651], [9.198, 4.782, 23.466], [7.451, 0.678, 23.045], [7.448, 1.932, 21.463], [6.28, 4.992, 16.301], [0.45, 0.677, 23.045], [5.704, 10.031, 23.466], [2.2, 4.78, 23.468], [2.155, 4.399, 18.086], [2.228, 8.427, 19.775], [7.453, 9.711, 21.648], [2.862, 1.298, 14.342], [7.336, 7.08, 19.37], [0.287, 2.971, 17.659], [5.695, 1.974, 23.417], [7.446, 2.876, 17.583], [2.198, 7.222, 23.406], [0.604, 7.202, 19.261], [5.7, 7.225, 23.409], [3.949, 5.93, 23.037], [3.54, 1.888, 16.115], [3.946, 4.457, 21.649], [9.198, 10.029, 23.469], [9.201, 1.972, 23.417], [2.312, 9.738, 17.975], [10.001, 4.048, 15.106], [5.737, 4.474, 18.187], [2.197, 1.97, 23.42], [5.652, 9.592, 18.192], [5.697, 4.784, 23.463], [4.039, 1.708, 19.402], [5.591, 5.902, 19.604], [4.161, 0.472, 17.573], [2.198, 3.34, 21.944], [0.45, 7.182, 21.454], [3.95, 7.183, 21.454], [2.202, 10.028, 23.464], [5.755, 0.55, 19.614], [9.202, 7.223, 23.411], [7.162, 8.3, 17.773], [2.205, 5.898, 19.633], [0.45, 1.93, 21.462], [5.644, 8.387, 19.835], [3.938, 8.442, 17.812], [9.198, 3.342, 21.943], [3.88, 6.96, 19.303], [3.947, 1.931, 21.462], [5.703, 8.594, 21.935], [9.207, 7.945, 19.675], [3.952, 0.677, 23.044], [3.954, 9.71, 21.65], [9.162, 2.958, 19.856], [7.564, 1.707, 19.247], [0.45, 4.457, 21.652], [8.759, 7.009, 15.087], [0.62, 8.653, 17.768], [9.333, 0.534, 18.91], [9.513, 3.029, 12.328], [6.104, 1.182, 12.507], [9.174, 4.721, 17.12], [0.593, 2.113, 15.477], [7.489, 3.292, 14.654], [6.655, 0.209, 14.585], [2.316, 3.429, 16.161], [1.737, 0.64, 16.664], [3.3, 0.197, 12.6], [3.883, 5.514, 17.814], [8.43, 8.194, 14.418], [8.642, 5.865, 14.327], [9.315, 4.684, 14.118], [1.25, 10.468, 12.028], [9.055, 9.369, 17.21], [9.362, 4.282, 12.808], [6.86, 0.233, 13.264]]}, "run_times": ["melt and quench of 2 cells with the learned potential PET-MAD, 64 runs (164 atoms): 2,114 to 5,485 s each on 4 vCPUs (AMD EPYC, Intel Xeon).", "r²SCAN relaxation, 128 runs (164 atoms): 118 to 1,173 s each on 16 vCPUs (AMD EPYC, Intel Xeon).", "HSE06 single point, 4 runs (164 atoms): 602 to 1,145 s each on 16 vCPUs (Intel Xeon)."]}